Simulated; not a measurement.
{"series": "On FeF₃(01-12) at its fivefold site, one Fe atom takes one CH₃ after another", "what_changes": "their number", "about": "These values are gathered from the members' own records, and the series may have further members that aren't given here. A pair of members is compared in the methods that have both. The methods disagree on it if two put it in opposite orders, each by more than any stated margin, and it's otherwise too close to tell if one is within that margin. Signs are counted likewise. A percentage is null where the mean size is within the margin. Agreement between methods doesn't show that they're right.", "quantities": [{"quantity": "the energy to take up the last ligand from its acid, in eV", "methods_and_checks": ["A model of a step in thermal atomic layer etching. Materials and reagents are varied systematically, so this pair needn't be a known or workable etch. Each value is the energy of its equation's right side less the left, so a large positive one is a very unfavourable step. What isn't in square brackets is a gas. Each gas is the one written molecule, though some would condense or form dimers, as those of Al and Ga do strongly. Plane-wave PAW DFT, with no zero-point terms. Learned potentials proposed the structures, r²SCAN+rVV10 converged them, and any other method is a single point on those. RPBE has no dispersion term, so can put a state that dispersion binds, as it does a large adsorbed molecule, far too high. This sort missed our check against the temperatures at which chlorosilanes and TiCl₄ begin to etch fluoride powders, which tests only an order. Over 17 cases, the energy of an atom's whole removal from one flat face in r²SCAN+rVV10 put 28 of 38 like pairs (74%) in the measured order, where the mark was 75% and chance gives 50%. Those cases rest on seven slabs, and no other ligand or sort of surface was tested. With two or more ligands on the atom, one search alone can miss a far lower form. "], "members": [{"member": "1", "note": "[surface] + CH₄ → [Fe with 1 CH₃] + HF. In the surface with 1 CH₃ on its Fe atom and 1 F fewer, the gap has all but closed in r²SCAN+rVV10, and the methods can differ much over that. HSE06-D3(BJ) is less sure here. Its own record lists a doubt.", "r²SCAN+rVV10": 1.48, "HSE06-D3(BJ)": 1.55, "rev-vdW-DF2": 1.04, "RPBE": 1.38}, {"member": "2", "note": "[Fe with 1 CH₃] + CH₄ → [Fe with 2 CH₃] + HF. In the surface with 1 CH₃ on its Fe atom and 1 F fewer, the gap has all but closed in r²SCAN+rVV10, and the methods can differ much over that. In the surface with 2 CH₃ on its Fe atom and 2 F fewer, the gap has all but closed in r²SCAN+rVV10, and the methods can differ much over that. By a learned potential, the surface with 2 CH₃ on its Fe atom and 2 F fewer is metastable by about 1.0 eV. HSE06-D3(BJ) is less sure here. Its own record lists a doubt.", "r²SCAN+rVV10": 2.07, "HSE06-D3(BJ)": 2.19, "rev-vdW-DF2": 1.74, "RPBE": 2.13}, {"member": "3", "note": "[Fe with 2 CH₃] + CH₄ → [Fe with 3 CH₃] + HF. In the surface with 2 CH₃ on its Fe atom and 2 F fewer, the gap has all but closed in r²SCAN+rVV10, and the methods can differ much over that. With 3 CH₃, the Fe atom has moved 2.5 Å from its site, and is already partly removed. In the surface with 3 CH₃ on its Fe atom and 3 F fewer, the gap has all but closed in r²SCAN+rVV10, and the methods can differ much over that. By a learned potential, the surface with 3 CH₃ on its Fe atom and 3 F fewer is metastable by about 1.6 eV. HSE06-D3(BJ) is less sure here. Its own record lists a doubt.", "r²SCAN+rVV10": 1.79, "HSE06-D3(BJ)": 2.19, "rev-vdW-DF2": 0.83, "RPBE": 0.06}], "agreement": {"margin": 0.03, "all methods but RPBE": {"on_each_member's_sign": {"agree": 3, "disagree": 0}, "on_each_pair's_order": {"agree": 1, "disagree": 1, "too_close_to_tell": 1}}, "all methods": {"on_each_member's_sign": {"agree": 3, "disagree": 0}, "on_each_pair's_order": {"agree": 1, "disagree": 1, "too_close_to_tell": 1}}, "HSE06-D3(BJ) against r²SCAN+rVV10": {"on_each_member's_sign": {"agree": 3, "disagree": 0}, "on_each_pair's_order": {"agree": 2, "disagree": 0, "too_close_to_tell": 1}, "mean_difference": 0.197, "mean_absolute_difference_as_percent_of_the_mean_size": 11.0, "mean_absolute_difference_in_changes_between_members_as_percent_of_their_mean_size": 55.9}, "rev-vdW-DF2 against r²SCAN+rVV10": {"on_each_member's_sign": {"agree": 3, "disagree": 0}, "on_each_pair's_order": {"agree": 2, "disagree": 1}, "mean_difference": -0.577, "mean_absolute_difference_as_percent_of_the_mean_size": 32.4, "mean_absolute_difference_in_changes_between_members_as_percent_of_their_mean_size": 106.8}, "RPBE against r²SCAN+rVV10": {"on_each_member's_sign": {"agree": 3, "disagree": 0}, "on_each_pair's_order": {"agree": 2, "disagree": 1}, "mean_difference": -0.59, "mean_absolute_difference_as_percent_of_the_mean_size": 35.4, "mean_absolute_difference_in_changes_between_members_as_percent_of_their_mean_size": 303.4}}}, {"quantity": "the energy for the atom to leave with its ligands, in eV", "methods_and_checks": ["A model of a step in thermal atomic layer etching. Materials and reagents are varied systematically, so this pair needn't be a known or workable etch. Each value is the energy of its equation's right side less the left, so a large positive one is a very unfavourable step. What isn't in square brackets is a gas. Each gas is the one written molecule, though some would condense or form dimers, as those of Al and Ga do strongly. Plane-wave PAW DFT, with no zero-point terms. Learned potentials proposed the structures, r²SCAN+rVV10 converged them, and any other method is a single point on those. RPBE has no dispersion term, so can put a state that dispersion binds, as it does a large adsorbed molecule, far too high. This sort missed our check against the temperatures at which chlorosilanes and TiCl₄ begin to etch fluoride powders, which tests only an order. Over 17 cases, the energy of an atom's whole removal from one flat face in r²SCAN+rVV10 put 28 of 38 like pairs (74%) in the measured order, where the mark was 75% and chance gives 50%. Those cases rest on seven slabs, and no other ligand or sort of surface was tested. With two or more ligands on the atom, one search alone can miss a far lower form. "], "members": [{"member": "1", "note": "[Fe with 1 CH₃] → [vacancy] + FeF₂(CH₃). In the surface with 1 CH₃ on its Fe atom and 1 F fewer, the gap has all but closed in r²SCAN+rVV10, and the methods can differ much over that. In r²SCAN+rVV10 the vacancy can heal by 0.5 eV. HSE06-D3(BJ) is less sure here. Its own record lists a doubt.", "r²SCAN+rVV10": 4.52, "HSE06-D3(BJ)": 3.97, "rev-vdW-DF2": 3.63, "RPBE": 2.05}, {"member": "2", "note": "[Fe with 2 CH₃] → [vacancy] + FeF(CH₃)₂. In the surface with 2 CH₃ on its Fe atom and 2 F fewer, the gap has all but closed in r²SCAN+rVV10, and the methods can differ much over that. By a learned potential, the surface with 2 CH₃ on its Fe atom and 2 F fewer is metastable by about 1.0 eV. In r²SCAN+rVV10 the vacancy can heal by 0.5 eV. HSE06-D3(BJ) is less sure here. Its own record lists a doubt.", "r²SCAN+rVV10": 3.9, "HSE06-D3(BJ)": 3.1, "rev-vdW-DF2": 3.28, "RPBE": 1.3}, {"member": "3", "note": "[Fe with 3 CH₃] → [vacancy] + Fe(CH₃)₃. With 3 CH₃, the Fe atom has moved 2.5 Å from its site, and is already partly removed. In the surface with 3 CH₃ on its Fe atom and 3 F fewer, the gap has all but closed in r²SCAN+rVV10, and the methods can differ much over that. By a learned potential, the surface with 3 CH₃ on its Fe atom and 3 F fewer is metastable by about 1.6 eV. In r²SCAN+rVV10 the vacancy can heal by 0.5 eV. HSE06-D3(BJ) is less sure here. Its own record lists a doubt.", "r²SCAN+rVV10": 4.14, "HSE06-D3(BJ)": 2.86, "rev-vdW-DF2": 4.37, "RPBE": 3.17}], "agreement": {"margin": 0.03, "all methods but RPBE": {"on_each_member's_sign": {"agree": 3, "disagree": 0}, "on_each_pair's_order": {"agree": 1, "disagree": 2}}, "all methods": {"on_each_member's_sign": {"agree": 3, "disagree": 0}, "on_each_pair's_order": {"agree": 1, "disagree": 2}}, "HSE06-D3(BJ) against r²SCAN+rVV10": {"on_each_member's_sign": {"agree": 3, "disagree": 0}, "on_each_pair's_order": {"agree": 2, "disagree": 1}, "mean_difference": -0.877, "mean_absolute_difference_as_percent_of_the_mean_size": 20.9, "mean_absolute_difference_in_changes_between_members_as_percent_of_their_mean_size": 117.7}, "rev-vdW-DF2 against r²SCAN+rVV10": {"on_each_member's_sign": {"agree": 3, "disagree": 0}, "on_each_pair's_order": {"agree": 2, "disagree": 1}, "mean_difference": -0.427, "mean_absolute_difference_as_percent_of_the_mean_size": 13.9, "mean_absolute_difference_in_changes_between_members_as_percent_of_their_mean_size": 180.6}, "RPBE against r²SCAN+rVV10": {"on_each_member's_sign": {"agree": 3, "disagree": 0}, "on_each_pair's_order": {"agree": 2, "disagree": 1}, "mean_difference": -2.01, "mean_absolute_difference_as_percent_of_the_mean_size": 48.1, "mean_absolute_difference_in_changes_between_members_as_percent_of_their_mean_size": 262.9}}}, {"quantity": "the energy of the whole removal from this site, in eV", "methods_and_checks": ["A model of a step in thermal atomic layer etching. Materials and reagents are varied systematically, so this pair needn't be a known or workable etch. Each value is the energy of its equation's right side less the left, so a large positive one is a very unfavourable step. What isn't in square brackets is a gas. Each gas is the one written molecule, though some would condense or form dimers, as those of Al and Ga do strongly. Plane-wave PAW DFT, with no zero-point terms. Learned potentials proposed the structures, r²SCAN+rVV10 converged them, and any other method is a single point on those. RPBE has no dispersion term, so can put a state that dispersion binds, as it does a large adsorbed molecule, far too high. This sort missed our check against the temperatures at which chlorosilanes and TiCl₄ begin to etch fluoride powders, which tests only an order. Over 17 cases, the energy of an atom's whole removal from one flat face in r²SCAN+rVV10 put 28 of 38 like pairs (74%) in the measured order, where the mark was 75% and chance gives 50%. Those cases rest on seven slabs, and no other ligand or sort of surface was tested. With two or more ligands on the atom, one search alone can miss a far lower form. "], "members": [{"member": "1", "note": "[surface] + CH₄ → [vacancy] + FeF₂(CH₃) + HF. The Fe ion's spin changes, on which methods differ much. In r²SCAN+rVV10 the vacancy can heal by 0.5 eV. HSE06-D3(BJ) is less sure here. Its own record lists a doubt.", "r²SCAN+rVV10": 6.0, "HSE06-D3(BJ)": 5.52, "rev-vdW-DF2": 4.67, "RPBE": 3.44, "ωB97M-V": 6.02}, {"member": "2", "note": "[surface] + 2 CH₄ → [vacancy] + FeF(CH₃)₂ + 2 HF. The Fe ion's spin changes, on which methods differ much. In r²SCAN+rVV10 the vacancy can heal by 0.5 eV. HSE06-D3(BJ) is less sure here. Its own record lists a doubt.", "r²SCAN+rVV10": 7.45, "HSE06-D3(BJ)": 6.85, "rev-vdW-DF2": 6.06, "RPBE": 4.8, "ωB97M-V": 7.38}, {"member": "3", "note": "[surface] + 3 CH₄ → [vacancy] + Fe(CH₃)₃ + 3 HF. The Fe ion's spin changes, on which methods differ much. In r²SCAN+rVV10 the vacancy can heal by 0.5 eV. HSE06-D3(BJ) is less sure here. Its own record lists a doubt.", "r²SCAN+rVV10": 9.48, "HSE06-D3(BJ)": 8.79, "rev-vdW-DF2": 7.99, "RPBE": 6.74, "ωB97M-V": 9.36}], "agreement": {"margin": 0.03, "all methods but RPBE": {"on_each_member's_sign": {"agree": 3, "disagree": 0}, "on_each_pair's_order": {"agree": 3, "disagree": 0}}, "all methods": {"on_each_member's_sign": {"agree": 3, "disagree": 0}, "on_each_pair's_order": {"agree": 3, "disagree": 0}}, "HSE06-D3(BJ) against r²SCAN+rVV10": {"on_each_member's_sign": {"agree": 3, "disagree": 0}, "on_each_pair's_order": {"agree": 3, "disagree": 0}, "mean_difference": -0.59, "mean_absolute_difference_as_percent_of_the_mean_size": 7.7, "mean_absolute_difference_in_changes_between_members_as_percent_of_their_mean_size": 6.0}, "rev-vdW-DF2 against r²SCAN+rVV10": {"on_each_member's_sign": {"agree": 3, "disagree": 0}, "on_each_pair's_order": {"agree": 3, "disagree": 0}, "mean_difference": -1.4, "mean_absolute_difference_as_percent_of_the_mean_size": 18.4, "mean_absolute_difference_in_changes_between_members_as_percent_of_their_mean_size": 4.6}, "ωB97M-V against r²SCAN+rVV10": {"on_each_member's_sign": {"agree": 3, "disagree": 0}, "on_each_pair's_order": {"agree": 3, "disagree": 0}, "mean_difference": -0.0567, "mean_absolute_difference_as_percent_of_the_mean_size": 0.9, "mean_absolute_difference_in_changes_between_members_as_percent_of_their_mean_size": 4.0}, "RPBE against r²SCAN+rVV10": {"on_each_member's_sign": {"agree": 3, "disagree": 0}, "on_each_pair's_order": {"agree": 3, "disagree": 0}, "mean_difference": -2.65, "mean_absolute_difference_as_percent_of_the_mean_size": 34.7, "mean_absolute_difference_in_changes_between_members_as_percent_of_their_mean_size": 5.2}}}, {"quantity": "the energy of the whole removal from the bulk crystal, in eV", "methods_and_checks": ["A model of a step in thermal atomic layer etching. Materials and reagents are varied systematically, so this pair needn't be a known or workable etch. Each value is the energy of its equation's right side less the left, so a large positive one is a very unfavourable step. What isn't in square brackets is a gas. Each gas is the one written molecule, though some would condense or form dimers, as those of Al and Ga do strongly. Plane-wave PAW DFT, with no zero-point terms. Learned potentials proposed the structures, r²SCAN+rVV10 converged them, and any other method is a single point on those. RPBE has no dispersion term, so can put a state that dispersion binds, as it does a large adsorbed molecule, far too high. This sort missed our check against the temperatures at which chlorosilanes and TiCl₄ begin to etch fluoride powders, which tests only an order. Over 17 cases, the energy of an atom's whole removal from one flat face in r²SCAN+rVV10 put 28 of 38 like pairs (74%) in the measured order, where the mark was 75% and chance gives 50%. Those cases rest on seven slabs, and no other ligand or sort of surface was tested. With two or more ligands on the atom, one search alone can miss a far lower form. "], "members": [{"member": "1", "note": "[Fe's share of the crystal] + CH₄ → FeF₂(CH₃) + HF. The Fe ion's spin changes, on which methods differ much. Its own record lists a doubt.", "r²SCAN+rVV10": 4.07, "HSE06-D3(BJ)": 3.75, "rev-vdW-DF2": 3.03, "RPBE": 2.14, "ωB97M-V": 4.07}, {"member": "2", "note": "[Fe's share of the crystal] + 2 CH₄ → FeF(CH₃)₂ + 2 HF. The Fe ion's spin changes, on which methods differ much. Its own record lists a doubt.", "r²SCAN+rVV10": 5.51, "HSE06-D3(BJ)": 5.07, "rev-vdW-DF2": 4.41, "RPBE": 3.51, "ωB97M-V": 5.44}, {"member": "3", "note": "[Fe's share of the crystal] + 3 CH₄ → Fe(CH₃)₃ + 3 HF. The Fe ion's spin changes, on which methods differ much. Its own record lists a doubt.", "r²SCAN+rVV10": 7.54, "HSE06-D3(BJ)": 7.01, "rev-vdW-DF2": 6.34, "RPBE": 5.45, "ωB97M-V": 7.42}], "agreement": {"margin": 0.03, "all methods but RPBE": {"on_each_member's_sign": {"agree": 3, "disagree": 0}, "on_each_pair's_order": {"agree": 3, "disagree": 0}}, "all methods": {"on_each_member's_sign": {"agree": 3, "disagree": 0}, "on_each_pair's_order": {"agree": 3, "disagree": 0}}, "HSE06-D3(BJ) against r²SCAN+rVV10": {"on_each_member's_sign": {"agree": 3, "disagree": 0}, "on_each_pair's_order": {"agree": 3, "disagree": 0}, "mean_difference": -0.43, "mean_absolute_difference_as_percent_of_the_mean_size": 7.5, "mean_absolute_difference_in_changes_between_members_as_percent_of_their_mean_size": 6.1}, "rev-vdW-DF2 against r²SCAN+rVV10": {"on_each_member's_sign": {"agree": 3, "disagree": 0}, "on_each_pair's_order": {"agree": 3, "disagree": 0}, "mean_difference": -1.11, "mean_absolute_difference_as_percent_of_the_mean_size": 19.5, "mean_absolute_difference_in_changes_between_members_as_percent_of_their_mean_size": 4.6}, "ωB97M-V against r²SCAN+rVV10": {"on_each_member's_sign": {"agree": 3, "disagree": 0}, "on_each_pair's_order": {"agree": 3, "disagree": 0}, "mean_difference": -0.0633, "mean_absolute_difference_as_percent_of_the_mean_size": 1.1, "mean_absolute_difference_in_changes_between_members_as_percent_of_their_mean_size": 3.5}, "RPBE against r²SCAN+rVV10": {"on_each_member's_sign": {"agree": 3, "disagree": 0}, "on_each_pair's_order": {"agree": 3, "disagree": 0}, "mean_difference": -2.01, "mean_absolute_difference_as_percent_of_the_mean_size": 35.2, "mean_absolute_difference_in_changes_between_members_as_percent_of_their_mean_size": 4.6}}}, {"quantity": "the energy to take up the last ligand from another reagent, in eV", "methods_and_checks": ["A model of a step in thermal atomic layer etching. Materials and reagents are varied systematically, so this pair needn't be a known or workable etch. Each value is the energy of its equation's right side less the left, so a large positive one is a very unfavourable step. What isn't in square brackets is a gas. Each gas is the one written molecule, though some would condense or form dimers, as those of Al and Ga do strongly. Plane-wave PAW DFT, with no zero-point terms. Learned potentials proposed the structures, r²SCAN+rVV10 converged them, and any other method is a single point on those. RPBE has no dispersion term, so can put a state that dispersion binds, as it does a large adsorbed molecule, far too high. This sort missed our check against the temperatures at which chlorosilanes and TiCl₄ begin to etch fluoride powders, which tests only an order. Over 17 cases, the energy of an atom's whole removal from one flat face in r²SCAN+rVV10 put 28 of 38 like pairs (74%) in the measured order, where the mark was 75% and chance gives 50%. Those cases rest on seven slabs, and no other ligand or sort of surface was tested. With two or more ligands on the atom, one search alone can miss a far lower form. "], "members": [{"member": "1", "note": "[surface] + Al(CH₃)₃ → [Fe with 1 CH₃] + AlF(CH₃)₂. In the surface with 1 CH₃ on its Fe atom and 1 F fewer, the gap has all but closed in r²SCAN+rVV10, and the methods can differ much over that. HSE06-D3(BJ) is less sure here. Its own record lists a doubt.", "r²SCAN+rVV10": -0.69, "HSE06-D3(BJ)": -0.49, "rev-vdW-DF2": -1.06, "RPBE": -0.68}, {"member": "2", "note": "[Fe with 1 CH₃] + Al(CH₃)₃ → [Fe with 2 CH₃] + AlF(CH₃)₂. In the surface with 1 CH₃ on its Fe atom and 1 F fewer, the gap has all but closed in r²SCAN+rVV10, and the methods can differ much over that. In the surface with 2 CH₃ on its Fe atom and 2 F fewer, the gap has all but closed in r²SCAN+rVV10, and the methods can differ much over that. By a learned potential, the surface with 2 CH₃ on its Fe atom and 2 F fewer is metastable by about 1.0 eV. HSE06-D3(BJ) is less sure here. Its own record lists a doubt.", "r²SCAN+rVV10": -0.1, "HSE06-D3(BJ)": 0.16, "rev-vdW-DF2": -0.36, "RPBE": 0.07}, {"member": "3", "note": "[Fe with 2 CH₃] + Al(CH₃)₃ → [Fe with 3 CH₃] + AlF(CH₃)₂. In the surface with 2 CH₃ on its Fe atom and 2 F fewer, the gap has all but closed in r²SCAN+rVV10, and the methods can differ much over that. With 3 CH₃, the Fe atom has moved 2.5 Å from its site, and is already partly removed. In the surface with 3 CH₃ on its Fe atom and 3 F fewer, the gap has all but closed in r²SCAN+rVV10, and the methods can differ much over that. By a learned potential, the surface with 3 CH₃ on its Fe atom and 3 F fewer is metastable by about 1.6 eV. HSE06-D3(BJ) is less sure here. Its own record lists a doubt.", "r²SCAN+rVV10": -0.38, "rev-vdW-DF2": -1.27, "RPBE": -2.0}]}, {"quantity": "the energy of the whole removal from this site by that reagent, in eV", "methods_and_checks": ["A model of a step in thermal atomic layer etching. Materials and reagents are varied systematically, so this pair needn't be a known or workable etch. Each value is the energy of its equation's right side less the left, so a large positive one is a very unfavourable step. What isn't in square brackets is a gas. Each gas is the one written molecule, though some would condense or form dimers, as those of Al and Ga do strongly. Plane-wave PAW DFT, with no zero-point terms. Learned potentials proposed the structures, r²SCAN+rVV10 converged them, and any other method is a single point on those. RPBE has no dispersion term, so can put a state that dispersion binds, as it does a large adsorbed molecule, far too high. This sort missed our check against the temperatures at which chlorosilanes and TiCl₄ begin to etch fluoride powders, which tests only an order. Over 17 cases, the energy of an atom's whole removal from one flat face in r²SCAN+rVV10 put 28 of 38 like pairs (74%) in the measured order, where the mark was 75% and chance gives 50%. Those cases rest on seven slabs, and no other ligand or sort of surface was tested. With two or more ligands on the atom, one search alone can miss a far lower form. "], "members": [{"member": "1", "note": "[surface] + Al(CH₃)₃ → [vacancy] + FeF₂(CH₃) + AlF(CH₃)₂. The Fe ion's spin changes, on which methods differ much. In r²SCAN+rVV10 the vacancy can heal by 0.5 eV. HSE06-D3(BJ) is less sure here. Its own record lists a doubt.", "r²SCAN+rVV10": 3.83, "HSE06-D3(BJ)": 3.48, "rev-vdW-DF2": 2.57, "RPBE": 1.37, "ωB97M-V": 3.9}, {"member": "2", "note": "[surface] + 2 Al(CH₃)₃ → [vacancy] + FeF(CH₃)₂ + 2 AlF(CH₃)₂. The Fe ion's spin changes, on which methods differ much. In r²SCAN+rVV10 the vacancy can heal by 0.5 eV. HSE06-D3(BJ) is less sure here. Its own record lists a doubt.", "r²SCAN+rVV10": 3.11, "HSE06-D3(BJ)": 2.77, "rev-vdW-DF2": 1.85, "RPBE": 0.68, "ωB97M-V": 3.15}, {"member": "3", "note": "[surface] + 3 Al(CH₃)₃ → [vacancy] + Fe(CH₃)₃ + 3 AlF(CH₃)₂. The Fe ion's spin changes, on which methods differ much. In r²SCAN+rVV10 the vacancy can heal by 0.5 eV. HSE06-D3(BJ) is less sure here. Its own record lists a doubt.", "r²SCAN+rVV10": 2.97, "HSE06-D3(BJ)": 2.67, "rev-vdW-DF2": 1.68, "RPBE": 0.56, "ωB97M-V": 3.02}], "agreement": {"margin": 0.03, "all methods but RPBE": {"on_each_member's_sign": {"agree": 3, "disagree": 0}, "on_each_pair's_order": {"agree": 3, "disagree": 0}}, "all methods": {"on_each_member's_sign": {"agree": 3, "disagree": 0}, "on_each_pair's_order": {"agree": 3, "disagree": 0}}, "HSE06-D3(BJ) against r²SCAN+rVV10": {"on_each_member's_sign": {"agree": 3, "disagree": 0}, "on_each_pair's_order": {"agree": 3, "disagree": 0}, "mean_difference": -0.33, "mean_absolute_difference_as_percent_of_the_mean_size": 10.0, "mean_absolute_difference_in_changes_between_members_as_percent_of_their_mean_size": 5.8}, "rev-vdW-DF2 against r²SCAN+rVV10": {"on_each_member's_sign": {"agree": 3, "disagree": 0}, "on_each_pair's_order": {"agree": 3, "disagree": 0}, "mean_difference": -1.27, "mean_absolute_difference_as_percent_of_the_mean_size": 38.4, "mean_absolute_difference_in_changes_between_members_as_percent_of_their_mean_size": 3.5}, "ωB97M-V against r²SCAN+rVV10": {"on_each_member's_sign": {"agree": 3, "disagree": 0}, "on_each_pair's_order": {"agree": 3, "disagree": 0}, "mean_difference": 0.0533, "mean_absolute_difference_as_percent_of_the_mean_size": 1.6, "mean_absolute_difference_in_changes_between_members_as_percent_of_their_mean_size": 3.5}, "RPBE against r²SCAN+rVV10": {"on_each_member's_sign": {"agree": 3, "disagree": 0}, "on_each_pair's_order": {"agree": 3, "disagree": 0}, "mean_difference": -2.43, "mean_absolute_difference_as_percent_of_the_mean_size": 73.7, "mean_absolute_difference_in_changes_between_members_as_percent_of_their_mean_size": 5.8}}}]}